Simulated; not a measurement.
{"formula": "HfTi4N4", "space_group": "I4/m", "property": "electric field gradients and quadrupole couplings", "method": {"name": "r²SCAN", "program": "dft", "known_error": "In our tests on 74 crystals, 83 quadrupole couplings of various elements lay typically 10% from the measured ones, and within 25% four times in five, though small ones can be far off."}, "notes": ["The gradients are for atoms at rest. Vzz is the tensor's principal value of largest size. A coupling is the size of eQVzz/h, for the isotope's tabulated quadrupole moment Q (Stone, IAEA, INDC(NDS)-0833, 2021).", "Spin–orbit coupling is left out, which can move the gradients at and beside Hf. In our tests it moved some heavy elements' by next to nothing, and Bi's in Bi₂Se₃ by over half."], "caution": "Some of these results are doubtful; see the notes after them.", "structure": {"cell": {"a": 6.834, "c": 4.221}, "sites": [["Hf", "2a", 0, 0, 0], ["Ti", "8h", 0.1849, 0.3932, 0], ["N", "8h", 0.1027, 0.695, 0]], "relaxed_in": "r²SCAN", "starting_structure": "a calculated one from the Alexandria database"}, "values": {"sites": {"Hf": {"Vzz_1e21_V_per_m2": 32.6, "asymmetry": 0.0, "isotope": "177Hf", "quadrupole_coupling_size_MHz": 2655, "highest_NQR_line_MHz": 569}, "Ti": {"Vzz_1e21_V_per_m2": -0.99, "asymmetry": 0.6, "isotope": "49Ti", "quadrupole_coupling_size_MHz": 5.92, "highest_NQR_line_MHz": 1.22}, "N": {"Vzz_1e21_V_per_m2": 0.37, "asymmetry": 0.23, "Vzz_axis": "at right angles to c", "isotope": "14N", "quadrupole_coupling_size_MHz": 0.184, "highest_NQR_line_MHz": 0.148}}}, "ground_state": {"method": "r²SCAN", "program": "dft", "energy_above_hull_meV_per_atom": 47, "magnetic_order": "none"}, "notes_on_the_results": {"notes": ["By Löwdin's projections, N's p orbital along the axis of Vzz holds 1.41 electrons, and the two across it 1.43 each on average. These counts move charge from anions to cations, so they compare only between sites with like neighbours, and to about 0.03 electron. In our tests an imbalance of under 0.2 electron followed the gradient poorly.", "At Hf and Ti, a coarser mesh of k-points may change the gradient by up to a quarter, or by 0.04 × 10²¹ V/m² where it is small."]}, "run_times": {"this_property": ["r²SCAN single point with electric field gradients, 2 runs (9 atoms): 9 s (2,048 k-points) and 22 s (4,000 k-points) on 16 vCPUs.", "r²SCAN single point (9 atoms, 864 k-points): 20 s on 4 vCPUs (AMD EPYC).", "Together these used 9.6 vCPU-minutes."]}}